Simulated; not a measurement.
{"formula": "Nb4AuC3", "space_group": "P6_3/mmc", "property": "relaxed structure and formation energy", "method": {"name": "r²SCAN", "program": "dft", "known_error": "On alloys and other crystals with few anions or none in our tests, it missed measured formation enthalpies by 0.05 eV per atom and volumes by 1.5% on average. Its competing phases and elements may have used any of our builds. Put on one zero, their energies agreed within 0.13 meV per atom in nine of ten, but about one magnetic run in fifty ended in another state."}, "notes": ["A learned potential took the relaxation's first steps, and DFT finished it. No distortion of lower symmetry was looked for, except any that an order of spins or orbitals brings, so the crystal may be unstable against one.", "The values with spin–orbit coupling rest on a further run, with no atom moved. All the others leave it out.", "The hull is built from a list of measured and predicted phases of these elements, in the same method. Most of those were relaxed by a learned potential and then loosely by DFT, which in a few left the potential's cell as it was.", "In our tests the cohesive energies of 22 transition metals missed by 0.4 eV per atom on average, and a compound carries its elements' errors in proportion.", "The states at the Fermi level are averaged over about 0.1 eV.", "A label such as Nb1 counts that element's sites, in the structure's order.", "The formation energy is relative to bcc Nb, fcc Au and graphite.", "Our list of phases has no other structure of this formula, so none was compared."], "structure": {"cell": {"a": 3.153, "c": 24.393}, "sites": [["Nb", "4e", 0, 0, 0.1557], ["Nb", "4f", "1/3", "2/3", 0.0546], ["Au", "2c", "1/3", "2/3", 0.25], ["C", "2a", 0, 0, 0], ["C", "4f", "1/3", "2/3", 0.6081]], "relaxed_in": "r²SCAN", "before_relaxation": {"source": "a calculated one from the Open Quantum Materials Database", "space_group": "P6_3/mmc", "cell": {"a": 3.163, "c": 24.627}, "sites": [["Nb", "4e", 0, 0, 0.1554], ["Nb", "4f", "1/3", "2/3", 0.0546], ["Au", "2c", "1/3", "2/3", 0.25], ["C", "2a", 0, 0, 0], ["C", "4f", "1/3", "2/3", 0.6079]]}}, "values": {"formation_energy_eV_per_atom": -0.569, "energy_above_hull_meV_per_atom": 35, "cohesive_energy_eV_per_atom": 7.07, "band_gap_eV": 0.0, "states_at_fermi_level_per_eV_per_atom": 0.48, "unenhanced_sommerfeld_coefficient_mJ_per_K2_per_mol_of_atoms": 1.13, "density_g_per_cm3": 9.56, "volume_Å3_per_atom": 13.13, "magnetic_order": "none", "formation_energy_with_spin_orbit_eV_per_atom": -0.575, "band_gap_with_spin_orbit_eV": 0.0, "states_at_fermi_level_with_spin_orbit_per_eV_per_atom": 0.49, "dimensions_of_bonding": 3, "is_polar": false, "nearest_neighbours_Å": {"Nb–C": 2.16, "Nb–Au": 2.93}, "neighbours": {"Nb1": "3 C at 2.16 Å, 3 Au at 2.93 Å and 9 Nb (3 at 3.06 and 6 at 3.15 Å)", "Nb2": "6 C (3 at 2.24 and 3 at 2.26 Å) and 12 Nb (3 at 3.06, 6 at 3.15 and 3 at 3.23 Å) [NbC₆ octahedron]", "Au": "6 Nb at 2.93 Å and 6 Au at 3.15 Å [anticuboctahedron]", "C1": "6 Nb at 2.26 Å", "C2": "6 Nb (3 at 2.16 and 3 at 2.24 Å)"}, "lowest_mixture_of_other_formulas": [{"formula": "Nb6C5", "space_group": "P3_112", "share_of_atoms": 0.825, "formation_energy_eV_per_atom": -0.702, "structure_is_by_analogy": true}, {"formula": "NbAu2", "space_group": "P6/mmm", "share_of_atoms": 0.15, "formation_energy_eV_per_atom": -0.168, "structure_is_from": "the Materials Project"}, {"formula": "Au", "share_of_atoms": 0.025}], "energy_above_that_mixture_meV_per_atom": 35}, "notes_on_the_results": {"notes": ["Through its 3 C, Nb1 shares edges with 3 Nb, and corners with 9 Nb (Nb–C–Nb 94 to 177°). Through its 6 C, Nb2 shares edges with 12 Nb, and corners with 6 Nb (Nb–C–Nb 177 to 180°). That count leaves out Au.", "No lower state came from starting with parallel or opposed spins."]}, "run_times": {"relaxation_and_ground_state": ["The learned potential PET-MAD, first guess at the structure, which DFT may not use (16 atoms): 8 s on 4 vCPUs (Intel Xeon).", "r²SCAN single point, 9 runs (16 atoms): from 6 s (242 k-points, light settings) to 49 s (242 k-points, spin-polarised, light settings) on 4 vCPUs, summing to 3.3 min.", "r²SCAN single point, 3 runs (spin-polarised, light settings): from 6 s (16 atoms, 242 k-points) to 53 s (32 atoms, 144 k-points) on 16 vCPUs, summing to 84 s.", "r²SCAN relaxation (16 atoms, 288 k-points, 5 steps): 16 s on 16 vCPUs (Intel Xeon).", "r²SCAN single point with band energies (16 atoms, 294 k-points, bands at 116 k-points): 13 s on 16 vCPUs (Intel Xeon).", "r²SCAN single point with density of states (16 atoms, 162 k-points, 1,296-point k-mesh for the density of states): 8 s on 16 vCPUs (Intel Xeon).", "r²SCAN+SOC single point with density of states (16 atoms, 162 k-points, 1,296-point k-mesh for the density of states): 42 s on 16 vCPUs (Intel Xeon).", "Together these used 57 vCPU-minutes."]}}